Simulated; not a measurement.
{"formula": "Mg3Si2O5(OH)4", "space_group": "P31m", "property": "spin–orbit splittings at the band edges", "method": {"name": "r²SCAN with spin–orbit coupling", "program": "dft", "known_error": "In our tests on 11 semiconductors with no atom heavier than tellurium, r²SCAN's split-off energies were typically 5% under the measured ones (in Carrier and Wei, arXiv:cond-mat/0403409), while its gaps are usually too narrow, and its spin splittings have had only one test against measurement (Sakano et al., arXiv:1205.3005)."}, "notes": ["The bands, and so the gap, were made self-consistent with spin–orbit coupling, with no atom moved.", "The remaining notes are on the crystal's structure and ground state.", "The gap in r²SCAN+rVV10 is typically 20 to 30% too narrow, by our tests."], "values": {"r²SCAN_gap_without_the_coupling_eV": 5.09, "r²SCAN_gap_with_the_coupling_eV": 5.08, "valence_top_at": "A", "conduction_bottom_at": "Γ", "valence_spin_splitting_meV": 0, "valence_spin_splitting_coefficient_α_eV_Å": "under 0.05", "conduction_spin_splitting_meV": 0, "conduction_spin_splitting_coefficient_α_eV_Å": "under 0.05"}, "structure": {"cell": {"a": 5.302, "c": 7.216}, "sites": [["Mg", "3c", 0.3316, 0, 0], ["H", "1a", 0, 0, 0.2891], ["H", "3c", 0.6527, 0, 0.7329], ["Si", "2b", "1/3", "2/3", 0.3837], ["O", "1a", 0, 0, 0.1562], ["O", "2b", "1/3", "2/3", 0.1629], ["O", "3c", 0.5076, 0, 0.4675], ["O", "3c", 0.6656, 0, 0.8657]], "relaxed_in": "r²SCAN+rVV10", "starting_structure": "a measured one from the Crystallography Open Database"}, "ground_state": {"method": "r²SCAN+rVV10", "program": "dft", "energy_above_hull_meV_per_atom": 0, "magnetic_order": "none"}, "notes_on_the_results": {"notes": ["Without the coupling, neither edge is a threefold level that lies clear of the other bands, so no split-off energy is given.", "Spins at the valence edge: the band's two branches lie within 1 meV of each other. Near A they have no splitting that is linear in k, or one with a coefficient under 0.05 eV Å.", "Spins at the conduction edge: the band's two branches lie within 1 meV of each other. Near Γ they have no splitting that is linear in k, or one with a coefficient under 0.05 eV Å."]}, "run_times": {"this_property": ["r²SCAN single point, 2 runs (18 atoms): 12 s (81 k-points) and 12 s (245 k-points) on 4 vCPUs (AMD EPYC).", "r²SCAN single point with band energies, 2 runs (18 atoms, 81 k-points): 8 s (bands at 6 k-points) and 14 s (bands at 51 k-points) on 4 vCPUs (AMD EPYC).", "r²SCAN+SOC single point with band energies (18 atoms, 81 k-points, with a search for the band edges over many further k-points): 21 s on 16 vCPUs (AMD EPYC).", "Together these used 8.7 vCPU-minutes."]}}